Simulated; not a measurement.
{"formula": "K2CuVCl6", "space_group": "C2", "property": "relaxed structure and formation energy", "method": {"name": "r²SCAN+U+rVV10 (U = 1 eV on V)", "program": "dft", "known_error": "On oxides and halides with a U in our tests, it missed measured formation enthalpies by 0.03 eV per atom and volumes by 2% on average. Its competing phases and elements may have used any of our builds. Put on one zero, their energies agreed within 0.13 meV per atom in nine of ten, but about one magnetic run in fifty ended in another state."}, "notes": ["A learned potential took the relaxation's first steps, and DFT finished it. No distortion of lower symmetry was looked for, except any that an order of spins or orbitals brings, so the crystal may be unstable against one.", "The hull is built from a list of measured and predicted phases of these elements, in the same method. Most of those were relaxed by a learned potential and then loosely by DFT, which in a few left the potential's cell as it was.", "The energies of the metals with a U, and of O₂, F₂ and Cl₂, each have a shift that is fitted to measured formation enthalpies.", "A label such as Cl1 counts that element's sites, in the structure's order.", "The formation energy is relative to bcc K, fcc Cu, V's fitted energy and Cl₂'s fitted energy.", "Our list of phases has no other structure of this formula, so none was compared.", "r²SCAN binds monovalent Cu in halides too weakly against divalent Cu and the metal, by 0.3 to 0.5 eV for each Cu atom in our tests against measurement. So it makes the real CuCl, CuBr and CuI unstable, and halides with less Cu too stable.", "In our tests on five chlorides and bromides, the gap in r²SCAN with a U was up to 1.5 eV too narrow.", "r²SCAN+U+rVV10 can choose the wrong magnetic order, or give one to a crystal that really has none."], "caution": "Some of these results are doubtful; see the notes after them.", "structure": {"cell": {"a": 11.395, "b": 7.133, "c": 7.314, "beta": 128.49}, "sites": [["K", "4c", 0.2486, 0, 0.7585], ["Cu", "2a", 0, 0.0753, 0], ["V", "2b", 0, 0.4983, 0.5], ["Cl", "4c", 0.0366, 0.7263, 0.3097], ["Cl", "4c", 0.039, 0.2517, 0.3044], ["Cl", "4c", 0.2386, 0.9701, 0.1753]], "relaxed_in": "r²SCAN+U+rVV10 (U = 1 eV on V)", "before_relaxation": {"source": "a calculated one from the Alexandria database", "space_group": "C2", "cell": {"a": 11.437, "b": 7.606, "c": 7.426, "beta": 129.28}, "sites": [["K", "4c", 0.2477, 0, 0.7604], ["Cu", "2a", 0, 0.0947, 0], ["V", "2b", 0, 0.4854, 0.5], ["Cl", "4c", 0.0309, 0.6982, 0.3078], ["Cl", "4c", 0.0341, 0.2471, 0.305], ["Cl", "4c", 0.2321, 0.9602, 0.1789]]}}, "values": {"formation_energy_eV_per_atom": -1.623, "energy_above_hull_meV_per_atom": 21, "band_gap_eV": 0.47, "gap_is_direct": false, "least_direct_gap_eV": 0.52, "density_g_per_cm3": 2.89, "volume_Å3_per_atom": 23.27, "magnetic_order": "ferromagnetic", "kind_of_order_is_decided_in_this_method": false, "net_moment_μB_per_formula_unit": 2.0, "dimensions_of_bonding": 3, "is_polar": true, "nearest_neighbours_Å": {"Cu–Cl": 2.29, "V–Cl": 2.34, "K–Cl": 3.13}, "neighbours": {"K": "11 Cl at 3.13 to 3.80 Å and 1 Cu at 3.77 Å [1 more Cl at 4.20 Å]", "Cu": "6 Cl (2 at 2.29, 2 at 2.35 and 2 at 3.21 Å)", "V": "6 Cl (2 at 2.34, 2 at 2.40 and 2 at 2.48 Å) [VCl₆ octahedron, angles 86 to 94°]", "Cl1": "1 V at 2.34 Å, 1 Cu at 3.21 Å and 4 K at 3.22 to 3.63 Å", "Cl2": "1 Cu at 2.35 Å, 1 V at 2.48 Å (Cu–Cl–V 159°) and 4 K at 3.18 to 3.69 Å", "Cl3": "1 Cu at 2.29 Å, 1 V at 2.40 Å (Cu–Cl–V 147°) and 3 K (1 at 3.13, 1 at 3.38 and 1 at 3.80 Å)"}, "lowest_mixture_of_other_formulas": [{"formula": "K3VCl6", "space_group": "P2_1/c", "share_of_atoms": 0.667, "formation_energy_eV_per_atom": -1.991, "structure_is_by_analogy": true}, {"formula": "Cu3Cl4", "space_group": "I-42m", "share_of_atoms": 0.233, "formation_energy_eV_per_atom": -0.661, "structure_is_from": "OQMD"}, {"formula": "VCl2", "space_group": "P-3m1", "share_of_atoms": 0.1, "formation_energy_eV_per_atom": -1.623, "structure_is_from": "the Materials Project"}], "energy_above_that_mixture_meV_per_atom": 21}, "notes_on_the_results": {"notes": ["Through its 6 Cl, Cu shares corners with 6 V. Through its 6 Cl, V shares corners with 6 Cu. That count leaves out K.", "The magnetic order is undecided, since the lowest states are too close to rank with confidence.", "The gap depends on the order: in r²SCAN+U+rVV10 and on the same k-points, another state, with opposed spins and no net moment, has a gap that is 0.08 eV wider.", "Occupations of the d shells' natural orbitals, out of 1 for each spin, with U = 1 eV on V: V, majority 0.99 × 2, 0.28 × 2, 0.22 and minority 0.22 × 2, 0.09, 0.07 × 2.", "The electrons with a U may settle in several states, and this is the lowest that a search found in this cell.", "The band gap is indirect, from a point near k = (0, 0.42, 0) to Γ. Both edges of the gap belong to the majority spin. The least direct gap within one spin lies at a point near k = (0.09, 0.11, −0.08). Here k is in the reciprocal axes of the conventional cell."]}, "run_times": {"relaxation_and_ground_state": ["The learned potential PET-OMat, first guess at the structure, which DFT may not use (10 atoms): 9 s on 4 vCPUs (Intel Xeon).", "r²SCAN+U+rVV10 single point, 5 runs (10 atoms): from 12 s (24 k-points, spin-polarised, light settings) to 32 s (36 k-points, spin-polarised) on 4 vCPUs (Intel Xeon), summing to 98 s.", "r²SCAN+U+rVV10 single point, 13 runs (spin-polarised): from 9 s (10 atoms, 96 k-points, light settings) to 85 s (20 atoms, 96 k-points) on 16 vCPUs (Intel Xeon), summing to 5.3 min.", "r²SCAN+U+rVV10 search for the lowest filling of the orbitals, 2 runs (10 atoms, 16 k-points, spin-polarised, light settings): 25 s to 2.5 min each on 4 vCPUs (Intel Xeon).", "r²SCAN+U+rVV10 relaxation (10 atoms, 96 k-points, spin-polarised, 8 steps): 21 s on 16 vCPUs (Intel Xeon).", "r²SCAN+U+rVV10 single point with band energies, 3 runs (10 atoms, 192 k-points, spin-polarised): from 30 s (bands at 15 k-points) to 1.8 min (bands at 151 k-points) on 16 vCPUs (Intel Xeon), summing to 2.8 min.", "Together these used 2.6 vCPU-hours."]}}